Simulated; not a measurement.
{"formula": "CuScO2", "space_group": "R-3m", "property": "core-level shift in X-ray photoemission", "of": {"line": "O 1s", "reference": "IrO₂, in space group 136"}, "method": {"name": "r²SCAN without spin–orbit coupling, with a core electron taken out of one atom in a supercell of 64 atoms, and the valence electrons relaxed (ΔSCF). Our own script subtracts the reference crystal's result", "program": "VASP 6.6.1, with our DFT code and pydefect 0.10.1 for a charged supercell's images", "known_error": "In our tests on 16 lines of oxides with a gap, 11 shifts were 0.4 to 1.5 eV above the measured ones, by 1.1 on average, and the others, which were Ti's and those of the narrow-gap Bi₂O₂Se, were up to 0.8 below them."}, "notes": ["The hole leaves the supercell charged. The screening part includes a correction of +0.40 eV for its periodic images, with the electrons' permittivity of 4.9 to 5.8 that our DFT code gives in r²SCAN.", "Counted from the valence band's top, as the known error's measurements of such crystals are too, a shift tells as much of that top as of the atom's charge. Counted from the Fermi level, as most spectra are, the line would lie higher by up to that top's real distance from the conduction band. The top is r²SCAN's, whose error differs between kinds of state, so a small shift between two crystals with unlike tops may be the functional's.", "A positive shift is a higher binding energy than the reference's. The initial-state part is from the level's depth in the ground state, and the screening part is positive where the hole is screened less well than in the reference. Satellites, vibrations and surfaces are left out.", "The level's depth is from the crystal's own cell, and the screening part from two runs of the supercell with the same settings, with the hole and without. There the hole's atom is a species of its own, and the others may have softer PAW files.", "The reference was calculated at its measured structure.", "The remaining notes are on the crystal's structure and ground state.", "r²SCAN binds monovalent Cu in oxides too weakly against divalent Cu and the metal, by about 0.1 eV for each Cu atom in our test against measurement. So it makes Cu₂O unstable against CuO and Cu, though the real one is stable.", "r²SCAN puts Cu's and Ag's filled d levels too high, so such a compound's gap is typically 0.8 to 1.5 eV too narrow, and can close."], "structure": {"cell": {"a": 3.216, "c": 17.031}, "sites": [["Cu", "3a", 0, 0, 0], ["Sc", "3b", 0, 0, 0.5], ["O", "6c", 0, 0, 0.107]], "relaxed_in": "r²SCAN", "starting_structure": "a measured one from the Crystallography Open Database"}, "values": {"binding_energy_from_the_valence_band_top_eV": 529.66, "binding_energy_shift_eV": -0.34, "initial_state_part_eV": -1.73, "screening_part_eV": 1.4, "counted_from": "the valence band's top", "reference_counted_from": "the Fermi level"}, "ground_state": {"method": "r²SCAN", "program": "our DFT code", "energy_above_hull_meV_per_atom": 12, "magnetic_order": "none"}, "run_times": {"this_property": ["Our DFT code, r²SCAN DFPT permittivity and Born charges with their ground state (4 atoms, 432 k-points, 576-point k-mesh for the field's response in a reduced basis): 54 s on 4 vCPUs (AMD EPYC).", "pydefect, image-charge correction: 2 s on 4 vCPUs (AMD EPYC).", "Its runs, timed or not, include those on its reference."]}}